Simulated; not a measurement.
{"step": "Ir(hfac)(CO)2* → Ir(hfac)(CO)* + CO*", "abbreviations": {"hfac": "hexafluoroacetylacetonate, C5HO2F6"}, "face": "Ir(211)", "about": "Part of a network of reactions for the thermal atomic layer deposition of Ir on itself. The slab was cut from the crystal at rev-vdW-DF2's lattice (a = 3.859 Å), and is 8.5 Å thick, with its lowest 50% of atoms held. It has (111) terraces three atoms wide, between (100) steps. In rev-vdW-DF2's tests of this slab with Cl, CO and an adatom, a finer k-mesh than the energies' moved an energy of adsorption by up to 0.008 eV (0.4%), a wider cell (where the site was the same) by 0.009 eV (0.5%), and more held layers by 0.02 eV (1.2%), where the percentages are of those energies' mean size.", "method": "Plane-wave PAW DFT in our DFT code. rev-vdW-DF2 made the structures and vibrations, from starts that learned potentials proposed, and r²SCAN+rVV10, optB88-vdW and RPBE are single points on those structures. optB88-vdW is close kin to rev-vdW-DF2, so their agreement shows little, and RPBE has no dispersion, so it binds large fragments too weakly. A star marks what is adsorbed. Each fragment is alone in its cell on a clean face, where a film that grows is crowded and rough. Energies are electronic, with no zero-point energy unless they say so. The slab is Ir120, with its lowest 60 atoms held, in a cell of 1.82 nm² by 25 Å, with a dipole correction. Its k-mesh is 2×2 shifted for structures and 2×2 shifted for energies, which are extrapolated from a Gaussian smearing of 0.2 eV. Each energy had a search for lower electronic states. rev-vdW-DF2's also tested for a magnet, and the other methods have spin only where it found one. Wavenumbers are with the slab held still, so by the reduced mass the stretch of a bond to one of its atoms is too low, by up to about half where that atom is much the lighter. Reactants and products are each at their lowest found, and apart, from runs that aren't among those timed here. For a metal complex that any cycle doses, a whole silane, H2, O2, O3 and N2O, that is only among the forms in which it lands from the gas. Free molecules and solids were relaxed in rev-vdW-DF2 too, in cells and meshes of their own, and each method has one cutoff for them and the slab. Atoms count as bonded within 1.22 times the sum of their covalent radii plus 0.1 Å, and hollows of different stacking aren't told apart.", "search": "The learned potential PET-MAD began 18 scans and 40 guesses with the bonds half made, and refined the lowest, which it also tried at 24 other places. Another learned potential climbed from 32 copies of the lowest tops. DFT tried 3 of the lowest paths, and a lower one may exist. Moves between sites and conformers are taken to be faster than the step. One calculator jumped between all these structures, which is the likely cause of any warning on its trajectory's energy.", "known_errors": ["Against 15 barriers of small molecules on Ru, Rh, Ir and NiAl, derived from measurements (three are those of functionals that match molecular beams, one of them RPBE), the mean absolute error was 0.41 eV (46% of the mean size) in rev-vdW-DF2, 0.50 (55%) in r²SCAN+rVV10, 0.35 (39%) in optB88-vdW and 0.16 (18%) in RPBE. On average rev-vdW-DF2 put the 7 from the gas 0.56 eV (77%) too low, the 5 splittings on the surface 0.29 eV (31%) too low and the 3 recombinations 0.28 eV (22%) too high. In rev-vdW-DF2, 29 differences between them of over 0.2 eV (0.87 on average) were 58% off, and 86% had the right sign. So rev-vdW-DF2 missed our pass mark (0.2 eV and 25%, with differences under 50% off and 85% right in sign). RPBE met it. Trends between faces are barely tested. No measured case had a halogen, a precursor or a large ligand, or was on Mo or a silicide.", "In all 26 whole reactions that were checked against tabulated enthalpies (of metal halides, carbonyls and RuO₄), all four methods put the way from the gaseous precursor to the film too far uphill, by a mean 1.6 to 1.9 eV a molecule (47% to 57% of the mean size). Their spread doesn't show this error, and how it's shared among the steps is unknown.", "A random 162 steps were searched again on PET-MAD alone, about three times as hard and from another seed. In rev-vdW-DF2 its top was over 0.1 eV lower (about 14% of a typical barrier) in 24, and that much higher in 11. Only 10 of the lower ones were converged saddles that lead to the products, and those were at most 0.5 eV lower.", "As a test of the program alone, VASP made r²SCAN+rVV10 single points on the same structures for 1099 steps of smaller fragments without spin. Its barriers differed from our DFT code's by a mean 0.004 eV (0.6% of their mean size), and by at most 0.03."], "outcome": "The top is a saddle that was converged on DFT's forces, with a negative curvature along its mode. DFT relaxations from its two sides gave the structures before and after it. Those could stop at 0.05 eV/Å, so either may be a shelf and no true minimum.", "top_above_the_reactants_eV": {"rev-vdW-DF2": 0.02, "r²SCAN+rVV10": 0.01, "optB88-vdW": 0.01, "RPBE": 0.0, "range": "0.02 eV, of values near zero (0.01 eV without RPBE)"}, "top_above_the_free_molecule_eV": {"rev-vdW-DF2": -4.18, "r²SCAN+rVV10": -5.0, "optB88-vdW": -4.11, "RPBE": -1.64, "range": "3.36 eV, 90% of their mean size (0.89 eV without RPBE)", "signs": "agree"}, "reaction_energy_eV": {"rev-vdW-DF2": -0.77, "r²SCAN+rVV10": -0.87, "optB88-vdW": -0.74, "RPBE": -0.8, "range": "0.13 eV, 16% of their mean size (0.13 eV without RPBE)", "signs": "agree"}, "rates": {"about": "By transition-state theory, at kT/h over the highest in free energy of the top and the two sides, with no tunnelling, diffusion or count of equivalent paths. Where two fragments meet, a constant is per site, and is to be multiplied by both coverages. The adsorbate's atoms vibrate harmonically on a rigid slab, with imaginary modes and those under 50 cm⁻¹ raised to that, which understates the entropy of what is loosely bound.", "°C": [200, 300, 400], "forward": {"rev-vdW-DF2_zero_point_change_to_the_top_eV": -0.02, "rev-vdW-DF2_prefactor_over_the_top_at_300_°C_per_s": "6.3e+12", "log10_rate_constant_per_s": {"rev-vdW-DF2": [12.7, 12.8, 12.8], "r²SCAN+rVV10": [12.8, 12.8, 12.8], "optB88-vdW": [12.8, 12.8, 12.8], "RPBE": [12.9, 12.9, 12.9], "range": [0.2, 0.1, 0.1], "range_without_RPBE": [0.1, 0.0, 0.0]}}, "backward": {"rev-vdW-DF2_zero_point_change_to_the_top_eV": -0.02, "rev-vdW-DF2_prefactor_over_the_top_at_300_°C_per_s": "5.1e+12", "log10_rate_constant_per_s": {"rev-vdW-DF2": [4.5, 6.0, 7.0], "r²SCAN+rVV10": [3.5, 5.1, 6.3], "optB88-vdW": [4.9, 6.3, 7.3], "RPBE": [4.4, 5.9, 7.0], "range": [1.4, 1.2, 1.0], "range_without_RPBE": [1.4, 1.2, 1.0]}}, "from_the_gas": {"about": "Of an ideal gas that is trapped at every collision, and then either leaves or takes this step, on 15 sites a nm².", "collisions_per_site_and_s_at_10_Pa": [3800.0, 3400.0, 3200.0], "log10_chance_per_collision": {"rev-vdW-DF2": [0.0, 0.0, 0.0], "r²SCAN+rVV10": [0.0, 0.0, 0.0], "optB88-vdW": [0.0, 0.0, 0.0], "RPBE": [0.0, 0.0, 0.0], "range": [0.0, 0.0, 0.0], "range_without_RPBE": [0.0, 0.0, 0.0]}}}, "in_rev-vdW-DF2": {"apart": {"Ir(hfac)(CO)2*": "Ir to 5 Ir; C to 1 Ir (×4); O to 1 Ir", "Ir(hfac)(CO)*": "Ir to 5 Ir; O to 1 Ir; C to 1 Ir (×3)", "CO*": "C to 1 Ir"}, "along_the_path": {"before": {"eV_against_the_top_on_the_structures_mesh": -0.02, "parting_Ir1–C4_Å": 2.1, "bonded": "Ir to 5 Ir; C to 1 Ir (×4); O to 1 Ir"}, "top": {"eV_against_the_top_on_the_structures_mesh": 0.0, "parting_Ir1–C4_Å": 2.3, "bonded": "Ir to 5 Ir; C to 1 Ir (×4); O to 1 Ir"}, "after": {"eV_against_the_top_on_the_structures_mesh": -0.38, "parting_Ir1–C4_Å": 3.37, "bonded": "Ir to 5 Ir; C to 1 Ir (×4); O to 1 Ir"}}, "at_the_top": {"bonds_to_the_slab_Å": {"Ir1–Ir(s)": [2.68, 2.72, 2.73, 2.76, 2.77], "C2–Ir(s)": [2.03], "C4–Ir(s)": [1.93], "O6–Ir(s)": [1.99], "C7–Ir(s)": [2.21], "C8–Ir(s)": [2.21]}, "own_bonds_Å": {"Ir1–C2": 2.02, "C2–O3": 1.18, "Ir1–C4": 2.3, "C4–O5": 1.17, "O6–C7": 1.35, "C7–C8": 1.46, "C8–C10": 1.44, "Ir1–O11": 2.2, "C10–O11": 1.25, "C10–C12": 1.55, "C12–F13": 1.35, "C12–F14": 1.35, "C12–F15": 1.35, "C7–C16": 1.54, "C16–F17": 1.35, "C16–F18": 1.36, "C16–F19": 1.35}, "bader_charge_e": -0.9, "bader_charges_e": {"Ir1": 0.36, "C2": 0.81, "O3": -1.05, "C4": 0.86, "O5": -1.05, "O6": -0.94, "C7": 0.56, "C8": -0.1, "C10": 0.89, "O11": -1.08, "C12": 1.76, "F13": -0.64, "F14": -0.63, "F15": -0.61, "C16": 1.77, "F17": -0.64, "F18": -0.61, "F19": -0.64}, "work_function_eV": {"clean": 5.53, "with_it": 5.9}, "d_band_centre_of_the_bonded_atoms_when_clean_eV": -2.06, "largest_move_of_a_slab_atom_Å": 0.15, "wavenumbers_cm-1": "178i 32 43 51 53 58 59 62 73 84 92 103 125 133 160 201 203 219 224 237 252 286 312 344 374 379 391 399 403 418 425 463 491 518 540 564 622 667 681 713 773 826 889 987 1057 1074 1088 1113 1122 1170 1208 1248 1411 1485 1787 1875 3082", "structure_Å": "Ir1 0.00 0.00 0.91; C2 -0.69 -1.73 1.69; O3 -0.38 -2.37 2.63; C4 -1.80 1.00 1.93; O5 -1.85 1.23 3.07; O6 4.52 -0.02 2.01; C7 4.61 1.33 2.03; C8 3.49 2.22 2.28; H9 3.78 3.18 2.71; C10 2.10 1.89 2.47; O11 1.54 0.79 2.27; C12 1.20 3.03 3.01; F13 0.14 3.25 2.19; F14 1.85 4.21 3.15; F15 0.72 2.68 4.22; C16 5.96 1.79 2.62; F17 7.00 1.14 2.06; F18 5.97 1.51 3.95; F19 6.16 3.12 2.48; Ir(s) -0.26 1.40 -1.41; Ir(s) 0.30 -1.31 -1.41; Ir(s) 2.15 0.46 -0.71; Ir(s) -1.92 -1.81 0.08; Ir(s) -2.47 0.96 0.12; Ir(s) 4.56 -0.45 0.06; Ir(s) 4.01 2.27 0.13"}}, "notes": ["Whatever has over nine atoms other than H is in a wider cell than the rest. Each energy is taken against its own cell's clean slab."], "run_times": ["a search for a fragment's poses with the learned potential PET-MAD (139 atoms): 3,022 s on 16 vCPUs (AMD EPYC).", "a search for a step's saddles with the learned potential PET-MAD (139 atoms): 1,500 s on 16 vCPUs (AMD EPYC).", "rev-vdW-DF2 search for a saddle and its ends in our DFT code, with the learned potential PET-MAD choosing the steps, 2 runs (139 atoms): 1,587 to 2,631 s each on 16 vCPUs (Intel Xeon).", "rev-vdW-DF2 relaxation of a slab in our DFT code (120 atoms): 117 s on 16 vCPUs (AMD EPYC).", "rev-vdW-DF2 single point on a slab in our DFT code, with a search for lower electronic states, 3 runs (120 to 139 atoms): 74 to 935 s each on 16 vCPUs (AMD EPYC, Intel Xeon).", "r²SCAN+rVV10 single point on a slab in our DFT code, with a search for lower electronic states, 2 runs (120 to 139 atoms): 294 to 624 s each on 16 vCPUs (AMD EPYC, Intel Xeon).", "optB88-vdW single point on a slab in our DFT code, with a search for lower electronic states, 2 runs (120 to 139 atoms): 106 to 263 s each on 16 vCPUs (AMD EPYC, Intel Xeon).", "RPBE single point on a slab in our DFT code, with a search for lower electronic states, 2 runs (120 to 139 atoms): 81 to 82 s each on 16 vCPUs (AMD EPYC).", "searches for saddles and their ends with a learned potential, and not DFT (139 atoms): 85 s on one shared H100.", "rev-vdW-DF2 force constants of an adsorbate by finite differences in our DFT code, 4 runs (139 atoms): 1,086 to 4,565 s each on 16 vCPUs (AMD EPYC, Intel Xeon)."]}